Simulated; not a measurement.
{"formula": "PrRh2Si2", "space_group": "I4/mmm", "property": "electric field gradients and quadrupole couplings", "method": {"name": "r²SCAN", "program": "our DFT code", "known_error": "In our tests on 74 crystals, 83 quadrupole couplings of various elements lay typically 10% from the measured ones, and within 25% four times in five, though small ones can be far off."}, "notes": ["The gradients are for atoms at rest. Vzz is the tensor's principal value of largest size.", "In our tests on five metals of lanthanides with 4f in the core, each relaxed in both codes, our DFT code's and VASP's gradients at atoms other than the lanthanide and Pt differed by up to a quarter, and small ones and their asymmetries by more.", "The remaining notes are on the crystal's structure and ground state.", "Pr is calculated as trivalent, with its 4f electrons held in the core, so their moment and levels are left out. Its PAW file is pslibrary's, regenerated with an added f projector that was set by agreement with VASP."], "caution": "Some of these results are doubtful; see the notes after them.", "values": {"sites": {"Pr": {"Vzz_1e21_V_per_m2": null}, "Rh": {"Vzz_1e21_V_per_m2": -2.66, "asymmetry": 0.0, "Vzz_axis": "along c"}, "Si": {"Vzz_1e21_V_per_m2": 1.78, "asymmetry": 0.0}}}, "structure": {"cell": {"a": 4.1, "c": 10.219}, "sites": [["Pr", "2a", 0, 0, 0], ["Rh", "4d", 0, 0.5, 0.25], ["Si", "4e", 0, 0, 0.3728]], "relaxed_in": "r²SCAN", "starting_structure": "a calculated one from the Materials Project"}, "ground_state": {"method": "r²SCAN", "program": "our DFT code", "energy_above_hull_meV_per_atom": 0, "magnetic_order_without_4f_moments": "none"}, "notes_on_the_results": {"notes": ["In 10²¹ V/m², Vzz comes out as −6.23 (asymmetry 0.00) at Pr. That isn't given as a value, since the 4f electrons are frozen as a round shell, which leaves out their own gradient.", "By Löwdin's projections, Rh's d orbitals hold 8.36 electrons, and dxy + dx²−y² − (dxz + dyz)/2 − dz² is −0.12, with z along the axis of Vzz. These counts move charge from anions to cations, so they compare only between sites with like neighbours, and to about 0.03 electron. A positive imbalance makes Vzz more positive, but uneven p orbitals, which aren't counted, often outweigh it.", "At Si, a coarser mesh of k-points may change the gradient by up to a quarter, or by 0.04 × 10²¹ V/m² where it is small."]}, "run_times": {"this_property": ["Our DFT code, r²SCAN single point with electric field gradients, 2 runs (5 atoms): 11 s (2,304 k-points) and 20 s (4,608 k-points) on 4 vCPUs (AMD EPYC).", "Our DFT code, r²SCAN single point (5 atoms, 1,125 k-points): 10 s on 4 vCPUs (AMD EPYC).", "Together these used 2.7 vCPU-minutes."]}}